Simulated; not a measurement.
{"formula": "CuBeGaSe3", "space_group": "Cm", "property": "point defect", "of": {"defect": "Al on Be's site"}, "method": {"name": "r²SCAN supercell at one k-point, searched from several starting structures in PBEsol, corrected for its size, and set against HSE06's band edges", "program": "VASP 6.6.1, with our DFT code for the band edges and the permittivity, and pydefect 0.10.1 for the correction"}, "notes": ["Charges from +1 to −1 were calculated, in a supercell of 54 atoms whose images lie 11.5 Å apart. There, at one mean-value k-point, away from Γ, VASP relaxed twelve defect structures with PBEsol, and then, with r²SCAN, the best at each charge that the defect held. A relaxation stops, often at its first step in the second functional, once it is predicted to gain under 4 meV more in the first or 8 meV in the second, and that gain is counted. One that runs out of steps may have up to 50 meV left. The size correction (after Kumagai and Oba) uses a static permittivity of 9.7 to 10.3 by axis.", "Only the nearest neighbours are listed, so longer bonds may be left out.", "The remaining notes are on the crystal's structure and ground state.", "r²SCAN puts Cu's and Ag's filled d levels too high, so such a compound's gap is typically 0.6 to 1.1 eV too narrow, and can close."], "caution": "Some of these results are doubtful; see the notes after them.", "structure": {"cell": {"a": 12.736, "b": 3.841, "c": 5.482, "beta": 115.42}, "sites": [["Cu", "2a", 0, 0, 0], ["Be", "2a", 0.3395, 0, 0.3417], ["Ga", "2a", 0.6694, 0, 0.6829], ["Se", "2a", 0.1771, 0, 0.4139], ["Se", "2a", 0.4933, 0, 0.7338], ["Se", "2a", 0.8373, 0, 0.1153]], "relaxed_in": "r²SCAN", "starting_structure": "a calculated one, made by putting other elements into a structure from the Materials Project or the Crystallography Open Database and relaxing it with the learned potential PET-OMat"}, "values": {"host_band_gap_eV": 1.79, "stable_charges": [1, 0], "further_charges_may_be_stable": true, "transition_levels": [{"charges": "+1/0", "above_valence_band_eV": null, "below_conduction_band_eV": null}], "formation_energy_with_fermi_level_at_valence_band_top_eV": {"+1": -0.23, "0": null, "-1": 3.44}, "formation_energy_with_fermi_level_in_mid_gap_eV": 0.67, "growth_for_these_energies": {"favours_the_defect": "most", "chemical_potentials_from_elements_at_0_K_eV": {"Al": -1.2, "Be": -0.97}, "in_equilibrium_with": ["the phases into which the crystal would decompose, in its place", "solid BeSe from the Materials Project", "solid CuGaSe₂ from the Materials Project", "solid GaSe from the Materials Project", "solid CuAlSe₂ from the Materials Project"]}, "unpaired_electrons": {"+1": 0, "0": 1}}, "ground_state": {"method": "r²SCAN", "program": "our DFT code", "energy_above_hull_meV_per_atom": 27, "magnetic_order": "none"}, "notes_on_the_results": {"notes": ["Aligned by the mean electrostatic potential, HSE06's valence-band top lies 0.58 eV below r²SCAN's, and its conduction-band bottom 0.18 eV above r²SCAN's, whose gap is 1.03 eV with the supercell's settings. Unless it is said below, a deep level stays put while those edges move, so its depth changes by that edge's shift.", "It isn't known whether the defect can turn negative.", "At a charge of +1, it has 4 Se at 2.33 to 2.39 Å, where Be had 4 Se at 2.20 to 2.28 Å. At a charge of 0 the defect has the localised electron. 35% of its orbital is on one Ga, with 44% in all on four Se nearby. The Ga's 4 bonds to Se, of 2.37 to 2.45 Å, lengthen by between 0.09 and 0.14 Å.", "At a charge of −1 it or the atoms near it can rearrange, but the best such structure that was found misses being stable by 0.11 eV where it comes nearest: it has 4 Se at 2.31 to 2.75 Å and 1 Ga at 2.54 Å, where Be had 4 Se at 2.20 to 2.28 Å, and lies 0.6 Å off the site, and one Se atom has moved 0.9 Å off its site.", "These energies put the crystal 27 meV per atom above its competing phases of other formulas, which is within the functional's error, so it is taken as level with them, which narrows the chemical potentials' range or fixes them.", "These further numbers aren't settled. The distortion that traps the electron costs 0.51 eV, so that its light would peak at 1.25 eV.", "At a charge of 0 the electron is loosely trapped. In our tests such ones came out up to 1.1 eV deeper than in HSE06, so that charge's energy and levels aren't settled.", "These numbers aren't settled, and are only for information. With the Fermi level at the valence-band top, the formation energy came out at 1.53 eV at a charge of 0. A localised carrier's energy is from an orbital of the distorted cell without it, and moves with its band edge from r²SCAN to HSE06. Counted from the valence-band top, the runs put the level (+1/0) at 1.76 eV.", "With the Fermi level less than 0.23 eV above the valence-band top its energy is below zero, so it would form until it had pushed the Fermi level back."], "on_the_method": {"known_error": "Twenty donors' levels were 0.15 eV from measured ones on average, but the seven deeper than 0.1 eV were 0.4 off and the worst 1.4; formation energies were 0.5 eV off for Schottky and Frenkel pairs, nearly all in halides, and a like calculation of neutral oxygen vacancies was 0.8 eV off."}}, "run_times": {"this_property": ["Our DFT code, r²SCAN single point (6 atoms, 72 k-points): 5 s on 4 vCPUs (AMD EPYC 9R45).", "Our DFT code, HSE06 single point with band energies (6 atoms, 135 k-points, bands at 4 k-points): 91 s on 16 vCPUs (AMD EPYC).", "Our DFT code, r²SCAN single point with band energies (6 atoms, 144 k-points, bands at 4 k-points): 9 s on 4 vCPUs (AMD EPYC).", "Our DFT code, r²SCAN DFPT Γ-point phonons, permittivity and Born charges with their ground state (6 atoms, 192 k-points, 1,296-point k-mesh for the density and further k-points of its own for the field's response): 2.0 min on 16 vCPUs (AMD EPYC).", "pydefect, finite-size charge corrections, 16 runs: 2 to 3 s each on 4 vCPUs, summing to 35 s.", "Its runs, timed or not, include those on the perfect crystal, and any on an element, but not those behind its hull of competing phases."]}}